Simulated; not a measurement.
{"formula": "AuCrSnSe3", "space_group": "Cmcm", "property": "orbital make-up of the electronic states", "method": {"name": "r²SCAN, with Löwdin's projections of the states", "program": "our DFT code", "known_error": "In our tests on 61 crystals, our DFT code and VASP agreed within 0.05 eV on a centre and 1 point on a share nine times in ten, but another choice of orbitals often changes a share by 10 to 60% of itself, and typically moves a centre by 0.1 eV, or by 0.3 for an early metal's d and 0.7 for a metal's p."}, "notes": ["Our DFT code projects the states on free atoms' orbitals, made orthogonal by Löwdin's method, and our own script averages over energy, so counts and shares are approximate.", "A shell's centre is the mean energy of the middle 80% of its filled states, over all its element's atoms, and its marks are the means around their 10% and 90% points. Its count includes its share of the bonds, so a formally empty shell has one too.", "Energies are from the Fermi level, and states are counted down to −12 eV, or −17 for Cr 3d, Sn 5s, Sn 5p and Se 4p. A shell may have gaps between its marks, so its centre is a mean and needn't be a level. Weight in a distant band can pull a mark far out, and the centre too.", "Densities of states are of both spins, and are converged to about 5%, except beside narrow peaks and in dips. Those at the Fermi level are averaged over about 0.1 eV, so beside a steep edge they take in its tail.", "The rest of the states lies in shells that aren't named, such as most elements' outer s, or in no orbital, as between the atoms. Most metals' empty p shells aren't projected on, so their neighbours' counts and shares take in part of that weight.", "These states are calculated without spin–orbit coupling, which would split Au 5d, Se 4p and Sn 5p.", "The remaining notes are on the crystal's structure and ground state.", "Without a U, r²SCAN can turn an insulating sulfide or selenide with moments into a metal, as r²SCAN did GaV₄S₈ in our tests, though most such metals had no gap in HSE06 either.", "r²SCAN can give a metal moments that are too large, or that the real one lacks, and can choose the wrong order."], "structure": {"cell": {"a": 3.833, "b": 14.097, "c": 10.311}, "sites": [["Au", "4c", 0, 0.3368, 0.25], ["Cr", "4a", 0, 0, 0], ["Sn", "4c", 0, 0.6854, 0.25], ["Se", "4c", 0, 0.0432, 0.25], ["Se", "8f", 0, 0.3795, 0.0185]], "relaxed_in": "r²SCAN", "starting_structure": "a calculated one from the Open Quantum Materials Database"}, "values": {"filled_shells": {"Au 5d": {"electrons_per_atom": 9.6, "centre_eV": -4.24, "lower_mark_eV": -5.5, "upper_mark_eV": -2.4}, "Cr 3d": {"electrons_per_atom": 4.7, "centre_eV": -2.39, "lower_mark_eV": -4.6, "upper_mark_eV": -1.2}, "Sn 5s": {"electrons_per_atom": 1.8, "centre_eV": -6.27, "lower_mark_eV": -9.3, "upper_mark_eV": -0.7}, "Sn 5p": {"electrons_per_atom": 2.0, "centre_eV": null, "lower_mark_eV": null, "upper_mark_eV": -1.3}, "Se 4p": {"electrons_per_atom": 4.6, "centre_eV": -3.17, "lower_mark_eV": -5.8, "upper_mark_eV": -1.1}}, "states_at_the_fermi_level_per_eV_per_atom": 0.23, "mean_states_per_eV_per_atom_in_ranges_from_the_fermi_level": {"−1.5 to 0 eV": 0.44, "−0.3 to 0 eV": 0.32, "0 to 0.3 eV": 0.14, "0 to 1.5 eV": 0.24}, "shares_at_the_fermi_level_percent": {"Se 4p": 40, "Cr 3d": 27, "Au 5d": 10, "Sn 5s": 9, "Sn 5p": 6, "the rest": 8}, "states_at_the_fermi_level_per_eV_per_atom_of_its_element": {"Au 5d": 0.14, "Cr 3d": 0.37, "Sn 5s": 0.13, "Sn 5p": 0.085, "Se 4p": 0.18}}, "ground_state": {"method": "r²SCAN", "program": "our DFT code", "energy_above_hull_meV_per_atom": 43, "magnetic_order": "ferromagnetic"}, "notes_on_the_results": {"notes": ["Part of Sn 5p lies far down, among the s bands, which pull its lower mark down to −11.6 eV, and can pull its centre too, which comes out at −4.34 eV, so neither is given as a value.", "Within 1.5 eV of the Fermi level the density of states, per eV and atom and averaged over about 0.1 eV, is highest (0.88) at the lower end of that range. Within 1.5 eV of the Fermi level it is lowest (0.12) at +0.20 eV."]}, "run_times": {"this_property": ["Our DFT code, r²SCAN single point with density of states (12 atoms, 400 k-points, 2,268-point k-mesh for the density of states, spin-polarised): 2.1 min on 16 vCPUs (AMD EPYC)."]}}